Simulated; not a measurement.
{"step": "Rh(Cp)* → Rh(cyclo[CCHCHCHCH])* + H*", "abbreviations": {"Cp": "cyclopentadienyl, C5H5"}, "face": "RhAl(110)", "about": "Part of a network of reactions for the thermal atomic layer deposition of RhAl on itself. The slab was cut from the crystal at rev-vdW-DF2's lattice (a = 2.990 Å), and is 6.4 Å thick, with its lowest 50% of atoms held and Al and Rh outermost. In rev-vdW-DF2 it had the lowest surface energy of 8 endings of 5 low-index faces that aren't polar, each in its smallest cell, at chemical potentials midway between those of the film's equilibria with its two neighbouring solids. In rev-vdW-DF2's tests of this slab with Cl, CO and an adatom, a finer k-mesh than the energies' moved an energy of adsorption by up to 0.04 eV (2.3%), a wider cell (where the site was the same) by 0.009 eV (0.5%), and more held layers by 0.06 eV (3.7%), where the percentages are of those energies' mean size.", "method": "Plane-wave PAW DFT in our DFT code. rev-vdW-DF2 made the structures and vibrations, from starts that learned potentials proposed, and r²SCAN+rVV10, optB88-vdW and RPBE are single points on those structures. optB88-vdW is close kin to rev-vdW-DF2, so their agreement shows little, and RPBE has no dispersion, so it binds large fragments too weakly. A star marks what is adsorbed. Each fragment is alone in its cell on a clean face, where a film that grows is crowded and rough. Energies are electronic, with no zero-point energy unless they say so. The slab is Al32Rh32, with its lowest 32 atoms held, in a cell of 1.01 nm² by 25 Å, with a dipole correction. Its k-mesh is 2×2 shifted for structures and 3×3 for energies, which are extrapolated from a Gaussian smearing of 0.2 eV. Each energy had a search for lower electronic states. rev-vdW-DF2's also tested for a magnet, and the other methods have spin only where it found one. Wavenumbers are with the slab held still, so by the reduced mass the stretch of a bond to one of its atoms is too low, by up to about half where that atom is much the lighter. Reactants and products are each at their lowest found, and apart, from runs that aren't among those timed here. Atoms count as bonded within 1.22 times the sum of their covalent radii plus 0.1 Å, and hollows of different stacking aren't told apart.", "search": "The learned potential PET-MAD began 18 scans and 40 guesses with the bonds half made, and refined the lowest, which it also tried at 24 other places. Another learned potential climbed from 32 copies of the lowest tops. DFT tried 2 of the lowest paths, and a lower one may exist. Moves between sites and conformers are taken to be faster than the step. One calculator jumped between all these structures, which is the likely cause of any warning on its trajectory's energy.", "known_errors": ["Against 15 barriers of small molecules on Ru, Rh, Ir and NiAl, derived from measurements (three are those of functionals that match molecular beams, one of them RPBE), the mean absolute error was 0.41 eV (46% of the mean size) in rev-vdW-DF2, 0.50 (55%) in r²SCAN+rVV10, 0.35 (39%) in optB88-vdW and 0.16 (18%) in RPBE. On average rev-vdW-DF2 put the 7 from the gas 0.56 eV (77%) too low, the 5 splittings on the surface 0.29 eV (31%) too low and the 3 recombinations 0.28 eV (22%) too high. In rev-vdW-DF2, 29 differences between them of over 0.2 eV (0.87 on average) were 58% off, and 86% had the right sign. So rev-vdW-DF2 missed our pass mark (0.2 eV and 25%, with differences under 50% off and 85% right in sign). RPBE met it. Trends between faces are barely tested. No measured case had a halogen, a precursor or a large ligand, or was on Mo or a silicide.", "In all 26 whole reactions that were checked against tabulated enthalpies (of metal halides, carbonyls and RuO₄), all four methods put the way from the gaseous precursor to the film too far uphill, by a mean 1.6 to 1.9 eV a molecule (47% to 57% of the mean size). Their spread doesn't show this error, and how it's shared among the steps is unknown.", "A random 162 steps were searched again on PET-MAD alone, about three times as hard and from another seed. In rev-vdW-DF2 its top was over 0.1 eV lower (about 14% of a typical barrier) in 24, and that much higher in 11. Only 10 of the lower ones were converged saddles that lead to the products, and those were at most 0.5 eV lower.", "As a test of the program alone, VASP made r²SCAN+rVV10 single points on the same structures for 1099 steps of smaller fragments without spin. Its barriers differed from our DFT code's by a mean 0.004 eV (0.6% of their mean size), and by at most 0.03."], "outcome": "The top is a saddle that was converged on DFT's forces, with a negative curvature along its mode. DFT relaxations from its two sides gave the structures before and after it. Those could stop at 0.05 eV/Å, so either may be a shelf and no true minimum.", "top_above_the_reactants_eV": {"rev-vdW-DF2": 1.34, "r²SCAN+rVV10": 1.36, "optB88-vdW": 1.47, "RPBE": 1.65, "range": "0.31 eV, 21% of their mean size (0.13 eV without RPBE)"}, "reaction_energy_eV": {"rev-vdW-DF2": 0.7, "r²SCAN+rVV10": 0.66, "optB88-vdW": 0.84, "RPBE": 1.01, "range": "0.35 eV, 44% of their mean size (0.18 eV without RPBE)", "signs": "agree"}, "rates": {"about": "By transition-state theory, at kT/h over the highest in free energy of the top and the two sides, with no tunnelling, diffusion or count of equivalent paths. Where two fragments meet, a constant is per site, and is to be multiplied by both coverages. The adsorbate's atoms vibrate harmonically on a rigid slab, with imaginary modes and those under 50 cm⁻¹ raised to that, which understates the entropy of what is loosely bound.", "°C": [200, 300, 400], "forward": {"rev-vdW-DF2_zero_point_change_to_the_top_eV": -0.18, "rev-vdW-DF2_prefactor_over_the_top_at_300_°C_per_s": "1.3e+12", "log10_rate_constant_per_s": {"rev-vdW-DF2": [-0.3, 1.9, 3.5], "r²SCAN+rVV10": [-0.5, 1.8, 3.4], "optB88-vdW": [-1.7, 0.8, 2.5], "RPBE": [-3.5, -0.7, 1.2], "range": [3.2, 2.6, 2.3], "range_without_RPBE": [1.4, 1.1, 1.0]}}, "backward": {"rev-vdW-DF2_zero_point_change_to_the_top_eV": -0.01, "rev-vdW-DF2_prefactor_over_the_top_at_300_°C_per_s": "1.1e+13", "log10_rate_constant_per_s": {"rev-vdW-DF2": [6.3, 7.5, 8.4], "r²SCAN+rVV10": [5.7, 7.0, 8.0], "optB88-vdW": [6.3, 7.6, 8.4], "RPBE": [6.4, 7.6, 8.4], "range": [0.7, 0.6, 0.4], "range_without_RPBE": [0.6, 0.6, 0.4]}}}, "in_rev-vdW-DF2": {"apart": {"Rh(Cp)*": "Rh to 2 Al and 2 Rh", "Rh(cyclo[CCHCHCHCH])*": "Rh to 2 Al and 2 Rh; C to 1 Rh", "H*": "H to 1 Al and 2 Rh"}, "along_the_path": {"before": {"eV_against_the_top_on_the_structures_mesh": -1.42, "parting_C8–H9_Å": 1.09, "bonded": "Rh to 2 Al and 2 Rh"}, "top": {"eV_against_the_top_on_the_structures_mesh": 0.0, "parting_C8–H9_Å": 1.64, "bonded": "Rh to 2 Al and 2 Rh; C to 1 Rh; H to 1 Rh"}, "after": {"eV_against_the_top_on_the_structures_mesh": -0.5, "parting_C8–H9_Å": 2.87, "bonded": "Rh to 2 Al and 2 Rh; C to 1 Rh; H to 1 Al and 2 Rh"}}, "at_the_top": {"bonds_to_the_slab_Å": {"Rh1–Al(s)": [2.36, 2.45], "Rh1–Rh(s)": [2.75, 2.98], "C8–Rh(s)": [2.14], "H9–Rh(s)": [1.62]}, "own_bonds_Å": {"Rh1–C2": 2.3, "Rh1–C4": 2.25, "C2–C4": 1.43, "Rh1–C6": 2.23, "C4–C6": 1.43, "Rh1–C8": 2.26, "C6–C8": 1.46, "Rh1–C10": 2.3, "C2–C10": 1.42, "C8–C10": 1.46}, "bader_charge_e": -0.93, "bader_charges_e": {"Rh1": -0.65, "C2": -0.08, "C4": -0.09, "C6": -0.07, "C8": -0.21, "C10": -0.09}, "work_function_eV": {"clean": 5.05, "with_it": 4.26}, "d_band_centre_of_the_bonded_atoms_when_clean_eV": -1.61, "largest_move_of_a_slab_atom_Å": 0.31, "wavenumbers_cm-1": "792i 67 90 114 152 191 205 266 291 326 366 514 548 741 768 783 795 830 855 984 1020 1037 1084 1147 1255 1295 1370 1378 1828 3100 3132 3142 3153", "structure_Å": "Rh1 0.00 0.00 1.72; C2 0.86 0.81 3.69; H3 1.52 0.24 4.35; C4 -0.57 0.84 3.73; H5 -1.21 0.30 4.43; C6 -1.03 1.72 2.71; H7 -2.06 2.01 2.55; C8 0.12 2.24 1.97; H9 0.02 3.85 1.66; C10 1.28 1.67 2.64; H11 2.32 1.88 2.39; Al(s) -0.85 -1.60 0.06; Al(s) 1.04 0.94 -0.18; Rh(s) -1.73 0.92 -0.21; Rh(s) 1.78 -1.53 -0.13; Rh(s) 0.03 3.33 0.12"}}, "run_times": ["a search for a fragment's poses with the learned potential PET-MAD (75 atoms): 261 s on 16 vCPUs (AMD EPYC).", "a search for a step's saddles with the learned potential PET-MAD (75 atoms): 672 s on 16 vCPUs (AMD EPYC).", "rev-vdW-DF2 search for a saddle and its ends in our DFT code, with the learned potential PET-MAD choosing the steps (75 atoms): 1,397 s on 16 vCPUs (Intel Xeon).", "rev-vdW-DF2 relaxation of a slab in our DFT code (64 atoms): 21 s on 16 vCPUs (AMD EPYC).", "rev-vdW-DF2 single point on a slab in our DFT code, with a search for lower electronic states, 3 runs (64 to 75 atoms): 12 to 467 s each on 16 vCPUs (AMD EPYC).", "r²SCAN+rVV10 single point on a slab in our DFT code, with a search for lower electronic states, 2 runs (64 to 75 atoms): 72 to 124 s each on 16 vCPUs (AMD EPYC, Intel Xeon).", "optB88-vdW single point on a slab in our DFT code, with a search for lower electronic states, 2 runs (64 to 75 atoms): 21 to 36 s each on 16 vCPUs (AMD EPYC).", "RPBE single point on a slab in our DFT code, with a search for lower electronic states, 2 runs (64 to 75 atoms): 18 to 84 s each on 16 vCPUs (AMD EPYC, Intel Xeon).", "searches for saddles and their ends with a learned potential, and not DFT (75 atoms): 16 s on one shared H100.", "rev-vdW-DF2 force constants of an adsorbate by finite differences in our DFT code, 2 runs (75 atoms): 389 to 682 s each on 16 vCPUs (AMD EPYC, Intel Xeon)."]}